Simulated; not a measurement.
{"formula": "SrCuP", "space_group": "P6_3/mmc", "property": "electron–phonon coupling and superconductivity", "method": {"name": "An attempt at harmonic phonons and their coupling to the electrons by linear response in r²SCAN, without spin–orbit coupling, and then at the isotropic Eliashberg equations, with an assumed μ* of 0.13, the conventional value (arXiv:cond-mat/9604124), which we take at the phonons' root mean square energy", "program": "dft"}, "notes": ["The DFT code relaxed the crystal again in r²SCAN, where its volume is the same. Linear response gave its harmonic phonons and their coupling to the electrons, on a mesh that stands for a supercell 12 Å wide. The electrons' smearing of 0.4 eV, with which the phonons were calculated, can hide a weak charge-density wave. For the sums over the Fermi surface, the phonons and their coupling were interpolated onto a much denser mesh."], "caution": "Some of these results are doubtful; see the notes after them.", "values": {"electron_phonon_coupling_lambda": null, "superconducting_temperature_K": null}, "structure": {"cell": {"a": 4.103, "c": 8.514}, "sites": [["Sr", "2a", 0, 0, 0], ["Cu", "2c", "1/3", "2/3", 0.25], ["P", "2d", "1/3", "2/3", 0.75]], "relaxed_in": "r²SCAN", "starting_structure": "a calculated one from the Materials Project"}, "ground_state": {"method": "r²SCAN", "program": "dft", "energy_above_hull_meV_per_atom": 0, "magnetic_order": "none"}, "notes_on_the_results": {"notes": ["No value is given. It is a semimetal or a poor metal, with a plasma energy of 0.6 eV in r²SCAN, whose few carriers depend too much on the functional and the mesh.", "The run's numbers follow all the same. They may be far off.", "Coupling: λ = 0.07, with 0.06 states per eV per atom at r²SCAN's Fermi level. The phonons that couple have a logarithmic mean of 18.3 meV and a root mean square of 22.7 meV, so λ⟨ω²⟩ = 36 meV². That product goes inversely as the mass of the atoms that move, so it weighs light atoms most, and compares the strength of scattering only between crystals of like masses. The highest phonon is 39.7 meV.", "Phonons under 22.1 meV give half of λ. By wavevector, the 2% of the zone that couples most strongly gives half. The three lowest of the 18 branches give 12%. By the atoms that move, Sr gives 0.02, Cu gives 0.01 and P gives 0.04.", "Transition: the isotropic Eliashberg equations give none down to 0.1 K with an assumed repulsion of μ* = 0.13, or even 0.10.", "The coupling makes the electrons 1 + λ = 1.07 times as heavy, and with that their heat capacity over the temperature is γ = 0.42 mJ/(mol K²) per formula unit. The bands alone give a plasma energy of E = 0.6 eV and a Fermi speed of v = 0.22 × 10⁶ m/s, in the mean over directions. With no isotropic transition, no gap, penetration depth or coherence length is given.", "With an eighth of the points on the mesh for the Fermi surface, λ comes out within 1%. The density of states on the mesh for the Fermi surface is 6% above the converged one, so λ is probably about as much too high. The figure that is given for the states at the Fermi level is the converged one, and not the mesh's. The phonons' own mesh wasn't refined. At q = (0.5, 0, 0) and q = (0.5, 0, 0.5) in the reciprocal axes of the cell that is given, where a distortion would double the primitive cell, the phonons are merely interpolated, so an instability there could be missed.", "The remaining notes are on the crystal's structure and ground state.", "The ground state's bands, in r²SCAN, touch or overlap only slightly, and that functional can close a real gap."], "on_the_method": {"known_error": "In our tests on 39 superconductors it gave 0.3 to 5.5 times the measured transition temperature, and typically 1.3 times, on 20 its λ was typically 1.5 times the value inferred from experiment, and a few metals that hardly superconduct, or don't, got transitions of up to 12 K. Those runs had passed the checks that this one failed."}}, "run_times": {"this_property": ["r²SCAN single point, 2 runs (6 atoms): 5 s (108 k-points) and 9 s (864 k-points) on 4 vCPUs (AMD EPYC).", "r²SCAN relaxation (6 atoms, 405 k-points, 2 steps): 9 s on 4 vCPUs (AMD EPYC).", "r²SCAN DFPT electron–phonon coupling with its ground state, Boltzmann resistivity and Eliashberg equations (6 atoms, 486 k-points, 18-point q-mesh, 9,216-point fine k- and q-mesh): 14 min on 60 vCPUs (Intel Xeon).", "Together these used 14 vCPU-hours."]}}